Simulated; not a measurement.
{"formula": "La4Ir2Se", "space_group": "R-3m", "property": "electric field gradients and quadrupole couplings", "method": {"name": "r²SCAN+rVV10", "program": "dft", "known_error": "These runs use's own PAW data, which differ from the ground state's."}, "notes": ["The gradients are for atoms at rest. Vzz is the tensor's principal value of largest size. A coupling is the size of eQVzz/h, for the isotope's tabulated quadrupole moment Q (Stone, IAEA, INDC(NDS)-0833, 2021). A site's number counts its element's sites in the structure's order.", "Spin–orbit coupling is left out, which can move the gradients at and beside Ir. In our tests it moved some heavy elements' by next to nothing, and Bi's in Bi₂Se₃ by over half."], "caution": "Some of these results are doubtful; see the notes after them.", "structure": {"cell": {"a": 4.21, "c": 40.967}, "sites": [["La", "6c", 0, 0, 0.1246], ["La", "6c", 0, 0, 0.2846], ["Ir", "6c", 0, 0, 0.4228], ["Se", "3a", 0, 0, 0]], "relaxed_in": "r²SCAN+rVV10", "starting_structure": "a calculated one from the Alexandria database"}, "values": {"sites": {"La1": {"Vzz_1e21_V_per_m2": 4.56, "asymmetry": 0.0, "isotope": "139La", "quadrupole_coupling_size_MHz": 22.7, "highest_NQR_line_MHz": 4.87}, "La2": {"Vzz_1e21_V_per_m2": -3.47, "asymmetry": 0.0, "isotope": "139La", "quadrupole_coupling_size_MHz": 17.3, "highest_NQR_line_MHz": 3.7}, "Ir": {"Vzz_1e21_V_per_m2": -3.95, "asymmetry": 0.0, "Vzz_axis": "along c", "isotope": "191Ir", "quadrupole_coupling_size_MHz": 77.9, "highest_NQR_line_MHz": 38.9}, "Se": {"Vzz_1e21_V_per_m2": 0.9, "asymmetry": 0.0}}}, "ground_state": {"method": "r²SCAN+rVV10", "program": "dft", "energy_above_hull_meV_per_atom": 27, "magnetic_order": "none"}, "notes_on_the_results": {"notes": ["By Löwdin's projections in the DFT code, Ir's d orbitals hold 8.16 electrons, and dxy + dx²−y² − (dxz + dyz)/2 − dz² is −0.02, with z along the axis of Vzz. These counts move charge from anions to cations, so they compare only between sites with like neighbours, and to about 0.03 electron. A positive imbalance makes Vzz more positive, but uneven p orbitals, which aren't counted, often outweigh it.", "The gradient at Ir is less sure than the known error says.", "At La1, La2 and Se, a coarser mesh of k-points may change the gradient by up to a quarter, or by 0.04 × 10²¹ V/m² where it is small."]}, "run_times": {"this_property": ["r²SCAN+rVV10 single point with electric field gradients (7 atoms, 2,000 k-points): 2.8 min on 4 vCPUs (Intel Xeon).", "r²SCAN+rVV10 single point with electric field gradients on a coarser k-mesh as a check (7 atoms, 1,024 k-points): 63 s on 4 vCPUs (Intel Xeon).", "r²SCAN+rVV10 single point (7 atoms, 432 k-points): 27 s on 4 vCPUs (AMD EPYC).", "Together these used 17 vCPU-minutes."]}}